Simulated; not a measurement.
{"formula": "Rb3SeF7", "space_group": "P4/mbm", "property": "band gap", "method": {"name": "HSE06, without phonons or spin–orbit coupling, but for the values that name the coupling", "program": "dft", "known_error": "In our tests on crystals other than halides to which it gave 4 to 6 eV, HSE06 missed 14 measured band gaps by 0.4 eV on average, nearly always too narrow, and 28 edges of absorption by as much, either way."}, "structure": {"cell": {"a": 8.152, "c": 6.015}, "sites": [["Rb", "2a", 0, 0, 0], ["Rb", "4h", 0.1884, 0.6884, 0.5], ["Se", "2d", 0, 0.5, 0], ["F", "2b", 0, 0, 0.5], ["F", "4g", 0.1684, 0.6684, 0], ["F", "8k", 0.3843, 0.8843, 0.2345]], "relaxed_in": "r²SCAN", "starting_structure": "a calculated one from the Alexandria database"}, "values": {"band_gap_eV": 5.73, "gap_type": "indirect", "valence_top_at": "Z", "conduction_bottom_at": "M", "least_direct_gap_eV": 5.87, "least_direct_gap_at": "M", "band_gap_with_spin_orbit_eV": 5.67}, "ground_state": {"method": "r²SCAN", "program": "dft", "energy_above_hull_meV_per_atom": 14, "band_gap_eV": 4.73, "magnetic_order": "none"}, "notes_on_the_results": {"notes": ["The gap with spin–orbit coupling is HSE06's, less the 0.06 eV that the coupling takes from the gap in r²SCAN on this structure."]}, "run_times": {"this_property": ["HSE06 single point with band energies (22 atoms, 3×3×3 k-mesh, bands at 5 k-points): 38 s on 16 vCPUs (Intel Xeon).", "r²SCAN+SOC single point with band energies (22 atoms, 24 k-points, with a search for the band edges over many further k-points): 8 s on 16 vCPUs (AMD EPYC).", "Together these used 12 vCPU-minutes.", "Of these, the runs added for a study of the band edges with spin–orbit coupling (methods run: r²SCAN+SOC) used 2.1 vCPU-minutes.", "A calculation may also rest on runs that weren't added for it."]}}